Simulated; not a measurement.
{"subject": "Diffusion of one N adatom on bare InP(110)", "series": ["Adatoms on bare InP(110), in which the adatom changes", "N adatoms on bare faces of compounds and semiconductors, in which the substrate changes"], "substrate": "The cell has In₃₀P₃₀ and one adatom, in 12.49 × 11.77 Å at 90°, and is 24.3 Å high. The slab was cut from the bulk crystal, with 5 atomic layers and a bare, relaxed back. The lowest 2 are held. Its lattice constants are r²SCAN+rVV10's. The clean slab was relaxed in each semilocal method, also from one random shake, which found nothing lower by over 0.02 eV.", "method": {"r²SCAN+rVV10": "Plane-wave PAW in the DFT code, with a cutoff of 510 eV (the middle of a smooth one), 2 × 2 k-points shifted off Γ, Gaussian smearing of 0.01 eV extrapolated to zero, and a dipole correction. Spin is collinear, with a free moment. Each site and saddle is converged to 0.03 eV/Å on DFT's own forces, and each saddle's DFT curvature along its path is negative or nearly zero, unless a doubt says otherwise. Forces had an SCF tolerance of 1e-6 eV an atom, which is looser than the default. Each energy had the default, and the program's search for lower electronic states.", "rev-vdW-DF2": "Converged in the same way in the same cell, with a cutoff of 510 eV. r²SCAN+rVV10's points didn't give its barriers, so it had a search of its own, from those paths.", "PBEsol": "Converged in the same way in the same cell, with a cutoff of 510 eV. Its points began at r²SCAN+rVV10's, and it had no search of its own for other sites or paths.", "HSE06+D3(BJ)": "Single points on r²SCAN+rVV10's structures, at 510 eV, with the search for lower electronic states. D3 has its published weights, under which its coefficients can jump along a path, so the barriers are HSE06's without it. Only each route's highest saddle was repeated.", "search": "The learned potential PET-MAD-S v1.6.0, corrected to this case's 60 r²SCAN+rVV10 points, proposed the structures. From 17 unlike places it found 7 sites and traced 12 paths between sites. Exchange with the surface's atoms isn't covered. Every energy here is DFT's, but which sites a saddle joins, and the stability of each point in other directions, rest on that corrected potential. One more round let routes stop at minima beneath the surface that lie above the lowest site, and gave no clearly lower route on the corrected potential.", "left_out": "The energies have no zero-point or thermal part, and no spin–orbit coupling. The cell is neutral, and the surface has no defects but those named."}, "known_errors": ["Against 87 measured barriers on flat faces, mostly of metals, r²SCAN+rVV10's median error is 26% (0.08 eV), more often too high than too low, which misses our mark of 20%. Between cases that share an adatom or a substrate and differ by over 0.1 eV, it has the right order in 169 of 186 pairs, with a mean error of 47% of the mean difference. The measurements have errors too, and those of different laboratories sometimes differ severalfold. Only 9 of them aren't on metals (Ge(001), Si(001), TiO2(110), graphene), and there the median error is 31% (0.09 eV), or 26% in PBEsol.", "Against 26 measured adsorption energies of metal atoms, nearly all on metals, r²SCAN+rVV10's median error is 26% (0.53 eV; always guessing the measured median gives 15%), and it binds too strongly in 21. That misses our mark of 10%.", "A harder search from other starts, begun on another potential, was made for 19 random cases of this sort (4 slower ones, on the less symmetric faces above all, had not ended, and may do worse). It changed 1 of 18 barriers by over 0.03 eV (+0.12 eV), and 3 more had a value in only one of the searches. Rearranged structures are only met by chance, and it met one over 0.1 eV below the usual search's lowest in 4 of those cases. In one its lowest site was 0.1 eV (3%) lower.", "Thicker or wider slabs of this sort weren't tried with an adatom."], "meanings": "An adsorption energy is from the clean slab and the free atom, and is negative where the atom binds. A barrier for hopping is the highest saddle on the lowest route that was found from the adatom's lowest site to a copy of it, less that site's energy. A structure counts as rearranged, and not as a site, if an atom of the slab has left its place, or if the adatom lies over 2 Å below where it would touch the slab from above (by covalent radii).", "doubts": ["Some of these results are doubtful; see the notes after them."], "energies_eV": {"barrier for hopping, in the easiest direction": {"r²SCAN+rVV10": 1.612, "rev-vdW-DF2": 1.129, "PBEsol": 1.228, "HSE06": 1.717}, "barrier for hopping, in any other direction": {"rev-vdW-DF2": 2.362}, "adsorption energy": {"r²SCAN+rVV10": -2.916, "rev-vdW-DF2": -3.322, "PBEsol": -3.629, "HSE06+D3(BJ)": -2.845}, "adsorption energy in the rearranged structure": {"r²SCAN+rVV10": -3.266}}, "not_found": ["r²SCAN+rVV10 has no barrier for hopping in any other direction, as the paths that were tried lead down into a rearranged structure."], "agreement_between_methods": ["The barrier for hopping spans 0.588 eV among these 4 methods, or 41% of their mean size.", "The adsorption energy spans 0.784 eV among these 4 methods, or 25% of their mean size.", "They agree on the sign of each energy that more than one of them gives."], "routes_in_r²SCAN+rVV10": {"barrier for hopping, in the easiest direction": "The route runs along the [1-10] chains. On the corrected potential the route has 2 moves, of 2.9 and 1.3 Å, and advances by (-4.2, 0.0) Å."}, "sites_and_saddles_in_r²SCAN+rVV10": {"lowest site": {"nearest_neighbours_A": "1 P at 1.61, 1 In at 2.06", "height_over_the_clean_slab's_outermost_atom_A": 0.55, "most_displaced_atom_of_the_slab": "In, by 0.51 Å", "adatom's_Bader_charge_e": -1.57, "adatom's_Hirshfeld_moment_muB": 0.43, "cell's_moment_muB": 1.0, "highest_filled_and_lowest_empty_level_at_the_sampled_k_points_from_the_vacuum_eV": {"r²SCAN+rVV10": [-5.2, -4.13], "HSE06+D3(BJ)": [-5.43, -3.86]}, "atoms_around_the_adatom_A": "N 0.00 0.00 0.00; P 0.92 1.26 -0.39; In -1.78 -0.12 -1.04; In 3.06 0.17 -1.16; P -1.46 -1.72 -2.93; In 0.63 2.61 -2.67; P -3.53 1.52 -0.54"}, "saddle of the hop in the easiest direction": {"energy_over_the_lowest_site_eV": 1.612, "nearest_neighbours_A": "1 P at 1.67, 1 P at 1.99, 1 In at 2.13", "height_over_the_clean_slab's_outermost_atom_A": 0.39, "most_displaced_atom_of_the_slab": "In, by 0.99 Å, with its neighbours 1 N at 2.13, 1 P at 2.41, 1 P at 2.46 Å", "adatom's_Bader_charge_e": -1.59, "adatom's_Hirshfeld_moment_muB": 0.24, "cell's_moment_muB": 1.0, "highest_filled_and_lowest_empty_level_at_the_sampled_k_points_from_the_vacuum_eV": {"r²SCAN+rVV10": [-4.98, -4.49], "HSE06+D3(BJ)": [-5.1, -4.31]}, "adatom's_rough_share_of_the_motion_along_the_path": 0.21, "atoms_around_the_adatom_A": "N 0.00 0.00 0.00; P -1.46 0.79 -0.23; P 1.90 0.56 -0.23; In 1.00 -1.57 -1.05; In -1.63 1.83 -2.62; In -3.56 -0.60 -0.96; In 2.50 1.68 -2.54; P 0.44 -2.91 -2.98"}, "rearranged structure": {"energy_over_the_lowest_site_eV": -0.35, "place": "beneath the surface", "nearest_neighbours_A": "1 P at 1.65, 1 In at 2.11, 1 In at 2.25", "height_over_the_clean_slab's_outermost_atom_A": -0.76, "most_displaced_atom_of_the_slab": "P, by 1.03 Å, with its neighbours 1 N at 1.65, 1 In at 2.56, 1 In at 2.57 Å", "adatom's_Bader_charge_e": -1.71, "adatom's_Hirshfeld_moment_muB": 0.3, "cell's_moment_muB": 1.0, "highest_filled_and_lowest_empty_level_at_the_sampled_k_points_from_the_vacuum_eV": {"r²SCAN+rVV10": [-4.96, -3.97]}, "atoms_around_the_adatom_A": "N 0.00 0.00 0.00; P 0.46 -0.81 1.36; In 0.46 1.32 -1.57; In -1.77 -1.37 0.22; In 2.75 -1.53 0.46; P -1.62 2.79 -1.54; P 0.48 -0.15 -3.66; P -3.72 0.06 0.82; P -1.59 -3.12 -1.57; P 2.56 2.75 -1.51; In -3.68 1.29 -1.44"}}, "in_the_other_searches": {"rev-vdW-DF2": {"lowest site": {"nearest_neighbours_A": "1 P at 1.60, 1 In at 2.09", "size_of_the_adatom's_moment_muB": 0.38}, "saddle of the easiest hop": {"nearest_neighbours_A": "1 P at 1.61, 1 In at 2.23", "size_of_the_adatom's_moment_muB": 0.25}}}, "clean_surface": {"band_edges_on_a_Γ_centred_2x2_mesh_from_the_vacuum_eV": {"r²SCAN+rVV10": [-5.41, -4.07], "HSE06+D3(BJ)": [-5.6, -3.91]}, "the_same_at_the_k_points_of_the_adatom's_runs,_which_can_miss_the_edges": {"r²SCAN+rVV10": [-5.66, -3.79], "HSE06+D3(BJ)": [-5.86, -3.61]}}, "free_atom": {"moment_muB": {"r²SCAN+rVV10": 3.0, "rev-vdW-DF2": 3.0, "PBEsol": 3.0, "HSE06+D3(BJ)": 3.0}}, "notes_on_the_results": {"doubts": ["rev-vdW-DF2 converged on a lower minimum than the one given, which the search's last paths don't include, so it may have missed a lower site.", "The search met a structure in which the atom has gone beneath the surface, or displaced or reacted with its atoms, and which is 0.35 eV lower in r²SCAN+rVV10 and 0.18 eV lower in rev-vdW-DF2. So any barriers are those of a metastable adatom, and the barrier to that structure, which wasn't calculated, may be lower.", "In r²SCAN+rVV10 and rev-vdW-DF2 a path between sites that is lower than the hop leads down into a rearranged structure, on the corrected potential. It wasn't counted as a hop, so the atom may well sink or react before it hops, and no rates are given.", "The separate search in rev-vdW-DF2 gave a lower barrier for hopping in the easiest direction. Its saddle isn't quite r²SCAN+rVV10's, so the difference may be a missed path's, and not the functional's."]}, "run_times": ["r²SCAN+rVV10 relaxation of a clean slab (60 atoms): 77 s on 16 vCPUs (AMD EPYC).", "search for sites and paths on the learned potential PET-MAD-S v1.6.0 (61 atoms): 486 s on 8 vCPUs (AMD EPYC).", "r²SCAN+rVV10 single points that steer the search in the DFT code, 11 runs (61 atoms): 131 to 284 s each on 16 vCPUs (AMD EPYC, AMD EPYC 9755, Intel Xeon).", "search for sites and paths on the learned potential PET-MAD-S v1.6.0, corrected to the DFT points so far, 10 runs (61 atoms): 269 to 3,078 s each on 8 vCPUs (AMD EPYC, Intel Xeon).", "r²SCAN+rVV10 points that settle a minimum, and its search for lower states, in the DFT code, 4 runs (61 atoms): 513 to 1,028 s each on 16 vCPUs (Intel Xeon).", "r²SCAN+rVV10 points that settle a saddle, and its search for lower states, in the DFT code, 2 runs (61 atoms): 850 to 948 s each on 16 vCPUs (Intel Xeon).", "r²SCAN+rVV10 single point of a clean slab, with the search for lower states, in the DFT code (60 atoms): 174 s on 16 vCPUs (Intel Xeon).", "r²SCAN+rVV10 states of a free atom in the DFT code (1 atoms): 41 s on 8 vCPUs (AMD EPYC).", "r²SCAN+rVV10 single point of a clean slab, for its band edges, in the DFT code (60 atoms): 9 s on one H200.", "rev-vdW-DF2 relaxation of a clean slab, 2 runs (60 atoms): 17 to 62 s each on 16 vCPUs (AMD EPYC).", "rev-vdW-DF2 single point of a clean slab, with the search for lower states, in the DFT code (60 atoms): 66 s on 16 vCPUs (AMD EPYC).", "rev-vdW-DF2 states of a free atom in the DFT code (1 atoms): 34 s on 8 vCPUs (AMD EPYC).", "rev-vdW-DF2 points that settle a minimum, and its search for lower states, in the DFT code, 8 runs (61 atoms): 372 to 1,169 s each on 16 vCPUs (AMD EPYC, Intel Xeon).", "rev-vdW-DF2 points that settle a saddle, and its search for lower states, in the DFT code, 8 runs (61 atoms): 192 to 2,921 s each on 16 vCPUs (AMD EPYC, Intel Xeon).", "search for sites and paths on the learned potential PET-OMat-S v1.0.0, corrected to the DFT points so far (61 atoms): 2,948 s on 8 vCPUs (Intel Xeon).", "rev-vdW-DF2 single points that steer the search in the DFT code, 19 runs (61 atoms): 92 to 267 s each on 16 vCPUs (AMD EPYC, AMD EPYC 9755, Intel Xeon).", "search for sites and paths on the learned potential PET-MAD-S v1.6.0, corrected to the DFT points so far, 4 runs (61 atoms): 480 to 1,267 s each on 16 vCPUs (AMD EPYC, Intel Xeon).", "PBEsol relaxation of a clean slab, 2 runs (60 atoms): 11 to 44 s each on 16 vCPUs (AMD EPYC).", "PBEsol single point of a clean slab, with the search for lower states, in the DFT code (60 atoms): 98 s on 16 vCPUs (AMD EPYC 9755).", "PBEsol states of a free atom in the DFT code (1 atoms): 15 s on 8 vCPUs (AMD EPYC).", "PBEsol points that settle a minimum, and its search for lower states, in the DFT code (61 atoms): 248 s on 16 vCPUs (AMD EPYC).", "PBEsol points that settle a saddle, and its search for lower states, in the DFT code (61 atoms): 231 s on 16 vCPUs (AMD EPYC).", "HSE06+D3(BJ) single point of a clean slab, with the search for lower states, in the DFT code (60 atoms): 36 s on one H100.", "HSE06+D3(BJ) states of a free atom in the DFT code (1 atoms): 25 s on 8 vCPUs (AMD EPYC).", "HSE06+D3(BJ) single point of a clean slab, for its band edges, in the DFT code (60 atoms): 9 s on one H200.", "HSE06+D3(BJ) single points, with the search for lower states, in the DFT code (61 atoms): 81 s on one H100."]}